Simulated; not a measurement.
{"subject": "Segregation of N to the coincidence interface of Ru(0001) with N-terminated wurtzite AlN(000-1)", "series": ["Guests at the coincidence interface of Ru(0001) with N-terminated wurtzite AlN(000-1), in which the guest changes", "N at the interfaces of Ru (hcp), in which the other material or the faces that meet changes"], "method": "Plane-wave PAW r²SCAN, at a cutoff of 510 eV, with no spin–orbit coupling, zero-point energy or entropy. The periodic cell has 156 sites and one guest for every 0.76 nm² of the interface, 9.4 Å from its images. Its size is fixed, and its second interface, whose atoms are held, is 15.0 Å away across the Ru. The learned potential PET-MAD proposed forms at the interface from 50 starts. r²SCAN relaxed 6 of those forms, mostly the likeliest to be lowest. The perfect crystal, in a cell of 96 sites, was searched likewise. The starts had the guest both on sites and in holes, and an atom that it replaces goes to the perfect crystal. A guest beside a vacancy wasn't tried, and a large one may lie lower there. Nor was it tried on the sites of the AlN or inside that, where it may lie lower. Relaxations ran to 0.015 eV/Å, looser than the program's default, on 6 k-points with a Gaussian smearing of 0.25 eV. Each energy is a single point on 31 k-points, at a smearing of 0.15 eV, with a search for lower electronic states, extrapolated to no smearing. In those the program solves a few k-points and interpolates to the rest, which isn't its default, and the search's trials take a coarser mesh. The other cells' meshes are about as dense. The other methods are such single points on r²SCAN's lowest structures, scaled to their own volume of Ru: PBEsol (480 eV, lengths × 0.9954) and RPBE (480 eV, lengths × 1.0116). Neighbours are an element's atoms up to 1.25 times as far as its nearest. A segregation energy is a form's energy less that of the guest's lowest form in the perfect crystal, so a negative one means that the interface binds it. Whether the guest would dissolve or precipitate isn't tested.", "known_errors": "In our tests on 6 cases at interfaces, twice the area moved the lowest segregation energy by 0.04 eV on average (8% of the mean size, and at most 0.11 eV), and the change in the work of separation by 0.07 eV on average (8% of the mean size, and at most 0.18 eV). Harder searches on other potentials found a form over 0.05 eV lower, in the bulk or at the interface, in none of 20 random cases, and on the faces in 4 of 20. None of those tests had a compound wire or SiO2. ", "lab_check": "Too few measurements could be compared to pass or fail our segregation energies at interfaces. Against the only one, a loosely measured enthalpy at Al's interface with Al₂O₃, r²SCAN bound the guest too weakly, by 57% of the measured size.", "clean_interface": {"method": "r²SCAN", "surface_cells_of_wire_and_partner": [4, 3], "angle_between_their_shortest_lattice_vectors_deg": 30.0, "wire_strain_percent": 0, "partner_principal_strains_percent": [0.5, 0.5], "wire_thickness_A": 15.0, "partner_thickness_A": 10.3, "wire_atoms_in_a_full_layer": 12, "wire_atoms_added_at_the_interface": 0, "wires_outer_layers": [{"atoms": 12, "spacing_from_the_partners_first_layer_A": 2.09}], "pairs_across_the_interface": {"Ru-Al": {"shortest_A": 2.83, "within_3.2_A": {"pairs_per_nm2": 11.8, "mean_A": 2.83}}, "Ru-N": {"shortest_A": 2.2, "within_2.6_A": {"pairs_per_nm2": 11.8, "mean_A": 2.2}}}, "work_of_separation_J_m2": 3.52, "work_of_parting_one_layer_within_the_wire_J_m2": 5.36, "found_by": "learned potentials' searches over translations and the number of the wire's atoms, with the lowest forms relaxed in r²SCAN. The orientation and termination were chosen, and the interface was kept sharp."}, "in_the_perfect_crystal": [{"form": "interstitial", "r²SCAN": {"nearest_site_of_the_clean_cell_A": 1.89, "guest_to_neighbours_A": {"Ru": [2.0, 2.01, 2.01, 2.01, 2.01, 2.01]}, "guest_Voronoi_volume_A3": 8.1, "largest_move_of_the_host_A": 0.12, "guest_Bader_charge_e": -1.13}}, {"form": "interstitial", "r²SCAN": {"nearest_site_of_the_clean_cell_A": 1.5, "guest_to_neighbours_A": {"Ru": [1.84, 1.87, 1.87, 1.87]}, "guest_Voronoi_volume_A3": 9.5, "largest_move_of_the_host_A": 0.33, "guest_Bader_charge_e": -0.99, "above_the_lowest_eV": 0.19}}], "at_the_interface": [{"form": "in place of Ru, 1.3 Å from the plane (the roomiest site)", "such_places_per_nm2": 3.95, "r²SCAN": {"site_without_the_guest": {"neighbours": "9 Ru at a mean 2.65 Å, 3 N at a mean 2.80 Å and 3 Al at a mean 3.23 Å", "Voronoi_volume_A3": 13.7}, "guest_off_that_site_A": 1.05, "guest_to_neighbours_A": {"Ru": [1.93, 1.99, 2.03, 2.05]}, "guest_Voronoi_volume_A3": 11.8, "largest_move_of_the_host_A": 0.24, "guest_Bader_charge_e": -0.93, "segregation_energy_eV": -0.63}}, {"form": "interstitial, on the plane", "such_places_per_nm2": 11.84, "r²SCAN": {"nearest_site_of_the_clean_cell_A": 1.3, "guest_to_neighbours_A": {"N": [1.42], "Ru": [1.92, 1.96, 2.03]}, "guest_Voronoi_volume_A3": 8.7, "largest_move_of_the_host_A": 0.39, "guest_Bader_charge_e": -0.76, "segregation_energy_eV": -0.59}}, {"form": "interstitial, 2.2 Å from the plane", "such_places_per_nm2": 3.95, "r²SCAN": {"nearest_site_of_the_clean_cell_A": 1.08, "guest_to_neighbours_A": {"Ru": [1.88, 1.92, 1.92, 1.92]}, "guest_Voronoi_volume_A3": 9.7, "largest_move_of_the_host_A": 0.79, "guest_Bader_charge_e": -0.97, "segregation_energy_eV": -0.58}}, {"form": "in place of Ru, 1.9 Å from the plane", "such_places_per_nm2": 11.84, "r²SCAN": {"site_without_the_guest": {"neighbours": "1 N at a mean 2.20 Å, 9 Ru at a mean 2.67 Å and 3 Al at a mean 3.26 Å", "Voronoi_volume_A3": 13.3}, "guest_off_that_site_A": 0.85, "guest_to_neighbours_A": {"Ru": [1.95, 1.97, 2.06, 2.09]}, "guest_Voronoi_volume_A3": 12.0, "largest_move_of_the_host_A": 0.74, "guest_Bader_charge_e": -0.96, "segregation_energy_eV": -0.21}}, {"form": "interstitial, 1.4 Å from the plane", "such_places_per_nm2": 11.84, "r²SCAN": {"nearest_site_of_the_clean_cell_A": 1.39, "guest_to_neighbours_A": {"Ru": [1.88, 1.88, 1.91, 1.94]}, "guest_Voronoi_volume_A3": 9.5, "largest_move_of_the_host_A": 0.61, "guest_Bader_charge_e": -0.99, "segregation_energy_eV": -0.19}}, {"form": "interstitial, 1.6 Å from the plane", "such_places_per_nm2": 11.84, "r²SCAN": {"nearest_site_of_the_clean_cell_A": 1.29, "guest_to_neighbours_A": {"Ru": [1.88, 1.96, 1.97, 1.99, 2.2]}, "guest_Voronoi_volume_A3": 8.9, "largest_move_of_the_host_A": 0.65, "guest_Bader_charge_e": -1.05, "segregation_energy_eV": -0.03}}], "lowest_form": {"segregation_energy_eV": {"r²SCAN": -0.63, "RPBE": -0.62}, "agreement": "The methods agree on the sign. In r²SCAN and RPBE the interface binds the guest. They span 0.01 eV, or 2% of the largest."}, "cohesion": {"method": "The cell is parted between its two materials by 13 Å of vacuum, with a dipole correction, and relaxed. The change in the work of separation is the guest's energy on the faces less that in its lowest form at the interface (Rice and Wang's measure), so a positive one strengthens it and a negative one embrittles it. This is ideal brittle parting, with no plasticity, and it matters only as far as the guest gathers there. r²SCAN relaxed 4 of the potential's forms on the faces. The two materials stay joined at the cell's second interface.", "lab_check": "This sort missed its lab check, of the sign of a guest's effect on adhesion. With the guest in the lowest form that counted on either face, r²SCAN (in some cases r²SCAN+rVV10) had the right sign in 12 of 13 cases where it lowers a measured adhesion, and in 6 of 11 where it raises one (3 of 11 before we found values on oxides' faces unsound, and stopped counting them). With the guest kept on the wire's face those were 9 of 13 and 9 of 11. Most of the measurements are loose, and a bare face can be far more reactive than a real one.", "doubts": ["Some of these results are doubtful; see the notes after them."], "with_the_guest_on_the_face_of_the_wire": {"form": "added, 1.0 Å beyond the outermost plane of the face of Ru", "r²SCAN": {"guest_to_neighbours_A": {"Ru": [1.91, 1.91, 1.91]}, "largest_move_of_the_host_A": 0.11, "guest_Bader_charge_e": -0.92, "change_in_work_function_eV": 0.12, "segregation_energy_eV": -3.11}, "change_in_work_of_separation_eV_per_guest": {"r²SCAN": -2.48, "RPBE": -2.41}, "at_this_coverage": {"r²SCAN": {"J_m2": -0.52, "percent_of_the_clean_work": -14.9}}, "agreement": "The methods agree on the sign. In r²SCAN and RPBE it lowers the work of separation of the interface. They span 0.07 eV, or 3% of the largest."}, "with_the_guest_on_the_face_of_the_other_material": {"form": "added, 2.3 Å beyond the outermost plane of the face of AlN", "r²SCAN": {"guest_to_neighbours_A": {"N": [1.09]}, "largest_move_of_the_host_A": 1.32, "guest_Bader_charge_e": 0.15, "change_in_work_function_eV": 0.62, "segregation_energy_eV": -1.84}, "change_in_work_of_separation_eV_per_guest": {"r²SCAN": -1.21, "RPBE": -2.17}, "at_this_coverage": {"r²SCAN": {"J_m2": -0.26, "percent_of_the_clean_work": -7.2}}, "agreement": "The methods agree on the sign. In r²SCAN and RPBE it lowers the work of this parting, which isn't the easiest. They span 0.96 eV, or 44% of the largest."}, "notes_on_the_results": {"doubts": ["In r²SCAN, PBEsol and RPBE, on the faces, the cell without the guest is magnetic, and the guest can change its moments."]}}, "structure": {"about": "The lowest form at the interface, relaxed in r²SCAN, in Å, from the guest outwards. The interface is normal to z.", "cell": [[8.113, 4.684, 0.0], [-8.113, 4.684, 0.0], [0.0, 0.0, 25.293]], "atoms": "N 0.00 0.00 0.00; Ru -0.98 -1.64 0.29; Ru 0.41 -0.60 -1.86; Ru 1.68 -1.10 0.27; Ru -1.82 0.91 0.26; Ru -0.81 1.75 -1.90; N 1.42 -0.69 2.36; N -1.34 0.90 2.34; Ru -2.23 -0.64 -1.82; Al -0.39 -0.64 2.87; Ru 1.84 1.68 -1.88; N -1.31 -2.20 2.33; Ru 1.70 3.01 0.22; Ru 3.34 0.95 0.24; Ru -0.93 3.41 0.23; N 1.40 2.48 2.27; Ru -0.86 -3.05 -1.83; Ru 3.18 -0.63 -1.81; Al 2.27 0.90 2.85; Al -0.40 2.45 2.84; Ru 0.66 -3.78 0.23; Ru -3.66 -1.25 0.24; Ru 1.84 -2.92 -1.82; Ru 0.50 0.91 -3.97; Al 2.30 -2.23 2.86; Ru -0.88 -1.44 -3.96; Ru -3.53 1.66 -1.82; Al -3.12 0.90 2.86; Ru 0.49 4.03 -1.82; Ru 1.85 -1.41 -3.97; Ru -2.20 0.91 -3.96; N 1.38 -3.79 2.29; N -4.00 -0.67 2.31; Ru 4.45 -1.59 0.24; Al -0.41 -3.78 2.86; N 4.08 0.90 2.30; Al -3.12 -2.22 2.86; N -0.41 -0.65 4.78; Ru -4.94 0.93 0.18; Ru 3.21 0.90 -3.96; N 4.10 -2.21 2.30; Ru 4.55 1.74 -1.83; Ru -0.87 3.28 -3.97; Ru -4.96 -0.65 -1.83; N 2.29 0.91 4.76; N -0.40 2.47 4.76; Ru 1.84 3.25 -3.96; Ru 0.51 -3.77 -3.94; Ru -3.57 -1.41 -3.95; Al 1.40 -0.66 5.34; Al -1.31 0.91 5.34; N 2.30 -2.23 4.77; N -3.12 0.90 4.77; Al 5.00 -0.66 2.86; Ru 5.83 0.83 0.18; Al -1.31 -2.22 5.34; Al 1.39 2.47 5.34; N -0.41 -3.78 4.76; N -3.11 -2.22 4.77; Ru 0.49 -0.65 -6.10; Ru 5.85 -0.67 -1.84; Ru 4.53 -1.44 -3.94; Ru -4.92 0.92 -3.94; Ru -0.86 1.70 -6.10; Al -5.82 -0.66 2.85; Ru -2.21 -0.65 -6.09; Ru 1.85 1.70 -6.11; Al 1.39 -3.78 5.34; Al -4.02 -0.66 5.34; Al 4.09 0.90 5.34; Ru -0.86 -3.00 -6.10; Ru 3.20 -0.64 -6.10; N 5.00 -0.65 4.76; Ru 1.84 -2.99 -6.10; Al 4.10 -2.22 5.35; Ru 5.90 0.91 -3.95; N 6.81 -0.67 2.30; Ru -3.57 1.69 -6.10; Ru 0.49 4.04 -6.09; N 1.39 -0.65 7.24; N -1.31 0.91 7.24; N -5.82 -0.65 4.76; N -1.31 -2.22 7.25; N 1.39 2.47 7.25; Ru 4.55 1.70 -6.10; Al -0.41 -0.66 7.82; Ru -4.92 -0.64 -6.10; Al 2.30 0.91 7.83; Al -0.41 2.47 7.83; N 1.39 -3.78 7.25; Ru 0.49 0.91 -8.23; N -4.02 -0.65 7.25; N 4.10 0.91 7.25; Ru -0.86 -1.42 -8.25; Al 2.29 -2.21 7.83; Al -3.11 0.91 7.83; Ru 5.90 -0.65 -6.10; Ru 1.85 -1.44 -8.25; Ru -2.22 0.91 -8.25; N 4.10 -2.22 7.25; Al 6.80 -0.66 5.34; Al -0.41 -3.78 7.83; Al -3.12 -2.21 7.83; Ru 3.19 0.91 -8.25; Ru -0.86 3.25 -8.25; Ru 1.85 3.26 -8.25; Ru 0.48 -3.77 -8.25; Ru -3.56 -1.44 -8.25; Al 5.00 -0.66 7.83; Ru 4.55 -1.42 -8.25; Ru -4.92 0.91 -8.24; N -0.41 -0.66 9.73; Al -5.82 -0.66 7.83; N 6.80 -0.65 7.24; N 2.30 0.91 9.73; N -0.41 2.48 9.73; Ru 5.90 0.91 -8.24; N 2.29 -2.21 9.73; N -3.11 0.91 9.73; Ru 0.51 -0.65 -10.37; N -0.40 -3.77 9.73; N -3.12 -2.21 9.73; Al 1.38 -0.63 10.35; Al -1.29 0.91 10.35; Ru -0.87 1.67 -10.37; Ru -2.21 -0.65 -10.36; Ru 1.83 1.71 -10.37; Al -1.32 -2.23 10.35; Al 1.38 2.45 10.35; Ru -0.88 -2.97 -10.36; Ru 3.20 -0.65 -10.36; Ru 1.84 -3.01 -10.36; N 4.99 -0.66 9.73; Ru -3.58 1.71 -10.36; Al 1.41 -3.78 10.35; Ru 0.49 4.03 -10.36; Al -4.03 -0.63 10.35; Al 4.12 0.91 10.35; Al 4.09 -2.23 10.35; N -5.82 -0.66 9.73; Ru 4.54 1.67 -10.36; Ru -4.89 -0.65 -10.36; Ru 5.92 -0.65 -10.36; Al 6.79 -0.63 10.35; Ru 0.49 0.91 -12.47; Ru -0.87 -1.42 -12.44; Ru 1.85 -1.43 -12.44; Ru -2.22 0.90 -12.44; Ru 3.19 0.90 -12.44; Ru -0.85 3.25 -12.44; Ru 1.84 3.26 -12.44; Ru 0.48 -3.78 -12.44; Ru -3.55 -1.43 -12.44; Ru 4.54 -1.42 -12.44; Ru -4.92 0.91 -12.47; Ru 5.90 0.91 -12.47"}, "notes_on_the_results": {"doubts": ["In PBEsol, at the interface, there's no value. Another form or spin state lies over 0.05 eV below r²SCAN's lowest there, in that method."]}, "run_times": ["relaxations with the learned potential PET-MAD, which propose the guest's sites, 3 runs (96 to 156 atoms): 95 to 500 s each on 16 vCPUs (AMD EPYC).", "r²SCAN relaxation, 16 runs (96 to 157 atoms): 80 to 958 s each on 8 vCPUs (AMD EPYC, Intel Xeon).", "r²SCAN single point, with a search for lower electronic states, in the DFT code, 3 runs (96 to 97 atoms): 664 to 996 s each on 8 vCPUs (AMD EPYC).", "PBEsol stresses of the perfect crystal, for its lattice, in the DFT code (2 atoms): 13 s on 16 vCPUs (AMD EPYC).", "PBEsol single point, with a search for lower electronic states, in the DFT code, 2 runs (96 to 97 atoms): 510 to 578 s each on 8 vCPUs (AMD EPYC).", "RPBE stresses of the perfect crystal, for its lattice, in the DFT code (2 atoms): 13 s on 16 vCPUs (AMD EPYC).", "RPBE single point, with a search for lower electronic states, in the DFT code, 2 runs (96 to 97 atoms): 440 to 588 s each on 8 vCPUs (AMD EPYC).", "r²SCAN single point, with a search for lower electronic states, in the DFT code, 7 runs (156 to 157 atoms): 573 to 1,199 s each on 16 vCPUs (AMD EPYC, Intel Xeon).", "PBEsol single point, with a search for lower electronic states, in the DFT code, 2 runs (156 atoms): 506 to 610 s each on 16 vCPUs (AMD EPYC).", "RPBE single point, with a search for lower electronic states, in the DFT code, 2 runs (156 atoms): 441 to 583 s each on 16 vCPUs (AMD EPYC, Intel Xeon).", "r²SCAN relaxation, 3 runs (156 to 157 atoms): 1,212 to 9,826 s each on 16 vCPUs (AMD EPYC, Intel Xeon).", "r²SCAN single point, with a search for lower electronic states, in the DFT code, 3 runs (156 to 157 atoms): 118 to 125 s each on one H200.", "r²SCAN relaxation, 5 runs (156 to 157 atoms): 33 to 52 s each on one H200.", "r²SCAN single point, with a search for lower electronic states, in the DFT code (157 atoms): 1,058 s on 32 vCPUs (AMD EPYC).", "PBEsol single point, with a search for lower electronic states, in the DFT code, 3 runs (156 to 157 atoms): 87 to 99 s each on one H200.", "RPBE single point, with a search for lower electronic states, in the DFT code, 3 runs (156 to 157 atoms): 93 to 95 s each on one H200.", "PBEsol single point, with a search for lower electronic states, in the DFT code (157 atoms): 63 s on one H100.", "RPBE single point, with a search for lower electronic states, in the DFT code (157 atoms): 77 s on one H100."]}